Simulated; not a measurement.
{"formula": "Pd12Ag3Au", "space_group": "P4/mmm", "property": "a calculation that gave no result", "of": {"calculation": "magnetocrystalline anisotropy", "settings": {"functional": "r2SCAN", "self-consistent": false}}, "method": {"name": "magnetocrystalline anisotropy, for the crystal as relaxed in r²SCAN", "program": "dft"}, "notes": ["The remaining notes are on the crystal's structure and ground state.", "r²SCAN can give a metal moments that are too large, or that the real one lacks, and can choose the wrong order."], "structure": {"cell": {"a": 3.956, "c": 15.824}, "sites": [["Pd", "1a", 0, 0, 0], ["Pd", "1b", 0, 0, 0.5], ["Pd", "2g", 0, 0, 0.2495], ["Pd", "4i", 0, 0.5, 0.1248], ["Pd", "4i", 0, 0.5, 0.3744], ["Ag", "1c", 0.5, 0.5, 0], ["Ag", "2h", 0.5, 0.5, 0.2495], ["Au", "1d", 0.5, 0.5, 0.5]], "relaxed_in": "r²SCAN", "starting_structure": "a calculated one from the Alexandria database"}, "ground_state": {"method": "r²SCAN", "program": "dft", "energy_above_hull_meV_per_atom": 10, "magnetic_order": "ferromagnetic"}, "notes_on_the_results": {"notes": ["The anisotropy is not settled, since its moments vanish in this functional."]}, "run_times": {"this_calculation": ["r²SCAN single point with force-theorem magnetic anisotropy, stopped by an error, 3 runs (16 atoms, 200 k-points, spin-polarised): 2.3 to 5.0 min each on 16 vCPUs, summing to 9.6 min."]}}